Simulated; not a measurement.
{"formula": "HfV4Ru5", "space_group": "P4/mmm", "property": "Bader charges", "method": {"name": "r²SCAN, with Bader's analysis of the density", "program": "our DFT code", "known_error": "In our tests on over 100 crystals, our DFT code's and VASP's mean charges of an element differed by 0.01 e in the median, and by about 0.3 e at most, in perchlorates, where our DFT code's match a calculation with all the electrons."}, "notes": ["Sites are numbered by element in the order of the structure's list, and are given only where an element's atoms differ by 0.05 e or more.", "A Bader charge is not an oxidation state: in a salt it's usually smaller, and in an alloy it also counts how the atoms share the space.", "Our own script averages the atoms' charges, and gives any maximum of the density on a bond between two like atoms of a non-metal or metalloid to those atoms.", "Electrons between the atoms, as in an electride, count as an atom's unless the density has a maximum there.", "The values leave out spin–orbit coupling.", "The remaining notes are on the crystal's structure and ground state.", "r²SCAN can give a metal moments that are too large, or that the real one lacks, and can choose the wrong order."], "caution": "The crystal's structure or ground state is in some doubt; see the notes after the results.", "values": {"mean_charges_e": {"Hf": 1.38, "V": 1.13, "Ru": -1.18}, "charges_of_unlike_sites_e": {"Ru1": -1.1, "Ru2": -1.3, "Ru3": -1.09}, "mean_basin_volumes_Å3": {"Hf": 13.9, "V": 9.2, "Ru": 18.1}}, "structure": {"cell": {"a": 2.979, "c": 15.917}, "sites": [["Hf", "1a", 0, 0, 0], ["V", "2g", 0, 0, 0.2117], ["V", "2g", 0, 0, 0.4044], ["Ru", "1d", 0.5, 0.5, 0.5], ["Ru", "2h", 0.5, 0.5, 0.127], ["Ru", "2h", 0.5, 0.5, 0.3124]], "relaxed_in": "r²SCAN", "starting_structure": "a calculated one from the Alexandria database"}, "ground_state": {"method": "r²SCAN", "program": "our DFT code", "energy_above_hull_meV_per_atom": 68, "magnetic_order": "antiferromagnetic", "kind_of_order_is_decided_in_this_method": false}, "notes_on_the_results": {"notes": ["The remaining notes are on the crystal's structure and ground state.", "The magnetic order is undecided, since the lowest states are too close to rank with confidence."]}, "run_times": {"this_property": ["Our DFT code, r²SCAN single point with Bader charges (20 atoms, 338 k-points, spin-polarised): 62 s on 16 vCPUs (AMD EPYC)."]}}